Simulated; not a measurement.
{"formula": "Ti3TaFe2", "space_group": "P4/mmm", "property": "plasma frequency and Fermi velocity", "method": {"name": "r²SCAN", "program": "The DFT code and BoltzTraP2 26.3.1", "known_error": "In our tests on 28 metals, its plasma frequencies missed the measured ones by 13% in the median and were mostly too high, most of all in the magnets Fe and FeSn, at 1.7 and 2.6 times the measured."}, "notes": ["BoltzTraP2 interpolated the bands from 546 irreducible k-points. The sums over the Fermi surface are at 300 K, without spin–orbit coupling. The plasma frequency is Drude's, unscreened. All electrons are taken to have one mean free path λ, which isn't calculated. Correlations that make electrons heavier are left out.", "These are the figures of the magnetic order that is given, and can change much with that order.", "The remaining notes are on the crystal's structure and ground state.", "r²SCAN puts the magnetic metals Cr, Fe and Co too low in energy beside many of their compounds, so one that has been made can seem unstable, most of all where that element is among its competing phases.", "r²SCAN can give a metal moments that are too large, or that the real one lacks, and can choose the wrong order."], "caution": "The crystal's structure or ground state is in some doubt; see the notes after the results.", "structure": {"cell": {"a": 2.983, "c": 9.797}, "sites": [["Ti", "1a", 0, 0, 0], ["Ti", "2g", 0, 0, 0.2973], ["Ta", "1d", 0.5, 0.5, 0.5], ["Fe", "2h", 0.5, 0.5, 0.152]], "relaxed_in": "r²SCAN", "starting_structure": "a calculated one from the Alexandria database"}, "values": {"plasma_frequency_eV": 3.98, "rms_fermi_velocity_1e5_m_per_s": 3.65, "resistivity_times_mean_free_path_1e-16_ohm_m2": 12.3, "lowest_plasma_frequency_eV": 3.15, "highest_plasma_frequency_eV": 4.34, "resistivity_times_mean_free_path_along_best_axis_1e-16_ohm_m2": 10.6, "resistivity_times_mean_free_path_along_worst_axis_1e-16_ohm_m2": 18.5, "spin_polarisation_of_current_percent": 6}, "ground_state": {"method": "r²SCAN", "program": "dft", "energy_above_hull_meV_per_atom": 40, "magnetic_order": "ferrimagnetic", "kind_of_order_is_decided_in_this_method": false}, "notes_on_the_results": {"notes": ["The plasma frequency is 4.34 eV in the ab plane and 3.15 along c, with a root mean square of 3.98.", "The resistivity times λ is 10.6 × 10⁻¹⁶ Ω m² in the ab plane and 18.5 along c, with a harmonic mean of 12.3.", "The mean plasma frequency is 2.90 eV for the majority spin and 2.73 eV for the minority spin, which add in squares. In these sums the two spins have 0.39 and 0.27 states per eV and atom, with root-mean-square velocities of 3.44 and 3.93 × 10⁵ m/s. With one relaxation time, the current's spin polarisation is 6%, in favour of the majority spin.", "The remaining notes are on the crystal's structure and ground state.", "The magnetic order is undecided, since the lowest states are too close to rank with confidence."]}, "run_times": {"this_property": ["r²SCAN single point with band energies (6 atoms, 972 k-points, bands at 98 k-points, spin-polarised): 31 s on 4 vCPUs (AMD EPYC).", "r²SCAN single point with band energies, 4 runs (6 atoms, 972 k-points, spin-polarised): from 12 s (bands at 225 k-points) to 16 s (bands at 546 k-points) on 16 vCPUs (AMD EPYC), summing to 59 s.", "BoltzTraP2, band interpolation and Boltzmann transport, 3 runs (6 atoms, 12 bands): from 5 s (98 irreducible k-points) to 8 s (546 irreducible k-points) on 4 vCPUs (AMD EPYC), summing to 19 s.", "Together these used 19 vCPU-minutes."]}}